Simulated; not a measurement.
{"formula": "NaBiWO4(SO4)", "space_group": "I-4", "property": "refractive index and optical absorption", "method": {"name": "r²SCAN with spin–orbit coupling, by independent particles, with the shift that would give HSE06's gap without the coupling, and without excitons, local fields or phonons", "program": "dft", "known_error": "In our tests it missed 15 measured gaps of compounds of Tl, Pb or Bi by 0.4 eV on average, mostly too low, and eight refractive indices were 4% too high."}, "notes": ["Each transition is smeared by 0.1 eV, which limits how well an onset is placed.", "The onsets share the error of HSE06's gap. In our tests on 35 oxides of early transition metals to which it gave over 4 eV, HSE06's gap was always wider than the measured one, mostly an edge of absorption, by 1.0 eV on average.", "The remaining notes are on the crystal's structure and ground state.", "With spin–orbit coupling a gap in r²SCAN is usually too narrow, so it needn't be nearer the real one than the gap without."], "structure": {"cell": {"a": 5.109, "c": 11.637}, "sites": [["Na", "2a", 0, 0, 0], ["Bi", "2c", 0, 0.5, 0.25], ["W", "2b", 0, 0, 0.5], ["S", "2d", 0, 0.5, 0.75], ["O", "8g", 0.1296, 0.2624, 0.4165], ["O", "8g", 0.133, 0.7001, 0.8224]], "relaxed_in": "r²SCAN", "starting_structure": "a calculated one from the Open Quantum Materials Database"}, "values": {"refractive_index_at_long_wavelengths": 2.02, "electronic_permittivity": 4.1, "refractive_index_at_589_nm": 2.08, "birefringence_at_long_wavelengths": 0.003, "birefringence_at_589_nm": 0.001, "abbe_number": 25, "onset_of_direct_absorption_at_1_per_μm_eV": 4.35, "onset_above_band_gap_eV": 0.12, "onset_of_direct_absorption_at_10_per_μm_eV": 4.41, "direct_absorption_at_589_nm_per_μm": 0, "efficiency_of_an_ideal_solar_cell_0.5_μm_thick_by_direct_absorption_percent": 0.0}, "ground_state": {"method": "r²SCAN", "program": "dft", "energy_above_hull_meV_per_atom": 20, "magnetic_order": "none"}, "notes_on_the_results": {"notes": ["Every transition is moved up by 0.90 eV, which without the coupling would make the least direct gap 5.23 eV, as in HSE06. The coupling narrows r²SCAN's least direct gap by 0.88 eV, to 3.45 eV, which the shift makes 4.35 eV. It narrows r²SCAN's band gap by 0.98 eV, and the same change turns the 5.21 eV in HSE06 into 4.23 eV.", "Up to 11 eV, the mean ε₂, smoothed by 0.1 eV, has peaks of 3.2 at 5.1 eV, 4.4 at 7.3 eV and 4.2 at 9.4 eV.", "Without the coupling, by the same functional and shift, absorption would reach 1 per μm at 5.23 eV, which is 0.02 eV above its band gap of 5.21 eV; the index at 589 nm would be 2.04; the Abbe number would be 30.9; a film's efficiency would be 0.0%.", "The remaining notes are on the crystal's structure and ground state.", "Without spin–orbit coupling, a wide gap in r²SCAN of an oxide of Bi is typically within about 10% of the measured edge of absorption."]}, "run_times": {"this_property": ["r²SCAN single point (12 atoms, 75 k-points): 10 s on 4 vCPUs (Intel Xeon).", "HSE06 single point with band energies (12 atoms, 32 k-points, bands at 3 k-points): 19 s on 16 vCPUs (Intel Xeon).", "r²SCAN+SOC single point with band energies (12 atoms, 75 k-points, with a search for the band edges over many further k-points): 13 s on 16 vCPUs (Intel Xeon).", "r²SCAN+SOC single point with independent-particle optics (12 atoms, 128 k-points, 8,192-point k-mesh for the optics, 172 bands): 16 min on 16 vCPUs (AMD EPYC).", "r²SCAN single point with independent-particle optics (12 atoms, 128 k-points, 8,192-point k-mesh for the optics, 86 bands): 2.2 min on 16 vCPUs (Intel Xeon).", "r²SCAN single point with independent-particle optics (12 atoms, 128 k-points, 86 bands, k·p interpolation between the k-points): 56 s on 4 vCPUs (Intel Xeon).", "Together these used 5.2 vCPU-hours."]}}